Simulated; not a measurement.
{"formula": "Zn2TeS", "space_group": "Cm", "property": "orbital make-up of the electronic states", "method": {"name": "r²SCAN, with Löwdin's projections of the states", "program": "our DFT code", "known_error": "In our tests on 61 crystals, our DFT code and VASP agreed within 0.05 eV on a centre and 1 point on a share nine times in ten, but another choice of orbitals often changes a share by 10 to 60% of itself, and typically moves a centre by 0.1 eV, or by 0.3 for an early metal's d and 0.7 for a metal's p."}, "notes": ["Our DFT code projects the states on free atoms' orbitals, made orthogonal by Löwdin's method, and our own script averages over energy, so counts and shares are approximate.", "A shell's centre is the mean energy of the middle 80% of its filled states, over all its element's atoms, and its marks are the means around their 10% and 90% points. Its count includes its share of the bonds, so a formally empty shell has one too.", "In our tests against measurement (in arXiv:1505.05245 and arXiv:2007.11150), r²SCAN put the d states of Zn and Cd 1.6 to 3.2 eV too high.", "Energies are from the valence-band top, and states are counted down to −17 eV. A shell may have gaps between its marks, so its centre is a mean and needn't be a level. Weight in a distant band can pull a mark far out, and the centre too.", "The shares of the highest filled and the lowest empty state are means over any states that are degenerate with them. Those within 0.3 eV can differ, since a flatter band nearby can outweigh that state.", "These states are calculated without spin–orbit coupling, which would split Te 5p.", "The remaining notes are on the crystal's structure and ground state.", "The gap in r²SCAN is typically 20 to 30% too narrow, by our tests."], "caution": "Some of these results are doubtful; see the notes after them.", "values": {"filled_shells": {"Zn 3d": {"electrons_per_atom": 10.0, "centre_eV": -6.94, "lower_mark_eV": -7.2, "upper_mark_eV": -6.5}, "Te 5s": {"electrons_per_atom": 1.9, "centre_eV": -11.15, "lower_mark_eV": -11.6, "upper_mark_eV": -7.7}, "Te 5p": {"electrons_per_atom": 5.1, "centre_eV": -2.37, "lower_mark_eV": -5.5, "upper_mark_eV": -0.8}, "S 3p": {"electrons_per_atom": 5.2, "centre_eV": -3.43, "lower_mark_eV": -6.3, "upper_mark_eV": -1.6}}, "shares_within_0.3_eV_of_the_valence_band_top_percent": {"Te 5p": 84, "S 3p": 7, "Zn 3d": 4, "the rest": 5}, "shares_within_0.3_eV_of_the_conduction_band_bottom_percent": {"Te 5s": 12, "Te 5p": 5, "S 3p": 4, "the rest": 79}, "shares_of_the_highest_filled_state_percent": {"Te 5p": 80, "S 3p": 13, "Zn 3d": 5, "the rest": 3}, "shares_of_the_lowest_empty_state_percent": {"Te 5s": 15, "Te 5p": 1, "the rest": 84}}, "structure": {"cell": {"a": 13.464, "b": 4.078, "c": 7.037, "beta": 100.39}, "sites": [["Zn", "2a", 0, 0, 0], ["Zn", "2a", 0.2278, 0, 0.748], ["Zn", "2a", 0.4718, 0, 0.4433], ["Zn", "2a", 0.7437, 0, 0.2031], ["Te", "2a", 0.4256, 0, 0.7915], ["Te", "2a", 0.6692, 0, 0.5256], ["S", "2a", 0.1784, 0, 0.0482], ["S", "2a", 0.921, 0, 0.275]], "relaxed_in": "r²SCAN", "starting_structure": "a calculated one from the Alexandria database"}, "ground_state": {"method": "r²SCAN", "program": "our DFT code", "energy_above_hull_meV_per_atom": 50, "magnetic_order": "none"}, "notes_on_the_results": {"notes": ["The rest of the states lies in shells that aren't named, such as most elements' outer s, or in no orbital, as between the atoms. At the conduction-band bottom it is so large that the named shells are a poor description. Most metals' empty p shells aren't projected on, so their neighbours' counts and shares take in part of that weight."]}, "run_times": {"this_property": ["Our DFT code, r²SCAN single point with density of states (8 atoms, 196 k-points, 1,568-point k-mesh for the density of states): 45 s on 16 vCPUs (AMD EPYC)."]}}